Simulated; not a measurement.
{"formula": "TlTaSBr4", "space_group": "C2", "property": "orbital make-up of the electronic states", "method": {"name": "r²SCAN+rVV10, with Löwdin's projections of the states", "program": "our DFT code", "known_error": "In our tests on 61 crystals, our DFT code and VASP agreed within 0.05 eV on a centre and 1 point on a share nine times in ten, but another choice of orbitals often changes a share by 10 to 60% of itself, and typically moves a centre by 0.1 eV, or by 0.3 for an early metal's d and 0.7 for a metal's p."}, "notes": ["Our DFT code projects the states on free atoms' orbitals, made orthogonal by Löwdin's method, and our own script averages over energy, so counts and shares are approximate.", "A shell's centre is the mean energy of the middle 80% of its filled states, over all its element's atoms, and its marks are the means around their 10% and 90% points. Its count includes its share of the bonds, so a formally empty shell has one too.", "Energies are from the valence-band top, and states are counted down to −17 eV. A shell may have gaps between its marks, so its centre is a mean and needn't be a level. Weight in a distant band can pull a mark far out, and the centre too.", "The shares of the highest filled and the lowest empty state are means over any states that are degenerate with them. Those within 0.3 eV can differ, since a flatter band nearby can outweigh that state.", "The rest of the states lies in shells that aren't named, such as most elements' outer s, or in no orbital, as between the atoms. Most metals' empty p shells aren't projected on, so their neighbours' counts and shares take in part of that weight.", "These states are calculated without spin–orbit coupling, which would split Br 4p, Ta 5d and Tl 6p.", "The remaining notes are on the crystal's structure and ground state.", "The gap of a halide in r²SCAN+rVV10 is typically 25 to 35% too narrow, by our tests."], "caution": "The crystal's structure or ground state is in some doubt; see the notes after the results.", "values": {"filled_shells": {"Tl 6s": {"electrons_per_atom": 2.0, "centre_eV": -3.6, "lower_mark_eV": -4.7, "upper_mark_eV": -1.0}, "Tl 6p": {"electrons_per_atom": 0.7, "centre_eV": null, "lower_mark_eV": null, "upper_mark_eV": -1.0}, "Ta 5d": {"electrons_per_atom": 3.5, "centre_eV": null, "lower_mark_eV": null, "upper_mark_eV": -1.2}, "S 3p": {"electrons_per_atom": 4.4, "centre_eV": -1.92, "lower_mark_eV": -4.1, "upper_mark_eV": -0.3}, "Br 4p": {"electrons_per_atom": 5.3, "centre_eV": -1.89, "lower_mark_eV": -3.7, "upper_mark_eV": -0.5}}, "shares_within_0.3_eV_of_the_valence_band_top_percent": {"Br 4p": 65, "S 3p": 29, "Ta 5d": 4, "Tl 6s": 1, "Tl 6p": 1, "the rest": 1}, "shares_within_0.3_eV_of_the_conduction_band_bottom_percent": {"Ta 5d": 72, "Br 4p": 18, "Tl 6p": 6, "S 3p": 1, "the rest": 3}, "shares_of_the_highest_filled_state_percent": {"Br 4p": 70, "S 3p": 25, "Ta 5d": 2, "Tl 6s": 2, "the rest": 1}, "shares_of_the_lowest_empty_state_percent": {"Ta 5d": 74, "Tl 6p": 12, "Br 4p": 11, "the rest": 3}}, "structure": {"cell": {"a": 12.101, "b": 4.971, "c": 7.24, "beta": 109.22}, "sites": [["Tl", "2a", 0, 0, 0], ["Ta", "2b", 0, 0.5608, 0.5], ["S", "2b", 0, -0.0022, 0.5], ["Br", "4c", 0.1477, 0.4814, 0.3267], ["Br", "4c", 0.1596, 0.4782, 0.8247]], "relaxed_in": "r²SCAN+rVV10", "starting_structure": "a calculated one, made by putting other elements into a structure from the Materials Project or the Crystallography Open Database and relaxing it with the learned potential PET-OMat"}, "ground_state": {"method": "r²SCAN+rVV10", "program": "our DFT code", "energy_above_hull_meV_per_atom": 24, "magnetic_order": "none"}, "notes_on_the_results": {"notes": ["Part of Tl 6p lies far down, among the s bands, which pull its lower mark down to −14.3 eV, and can pull its centre too, which comes out at −4.72 eV, so neither is given as a value.", "Part of Ta 5d lies far down, among the s bands, which pull its lower mark down to −9.5 eV, and can pull its centre too, which comes out at −3.15 eV, so neither is given as a value.", "The remaining notes are on the crystal's structure and ground state.", "The crystal's strongest bonds, judged by their lengths, formed layers before its relaxation, and now form a three-dimensional network."]}, "run_times": {"this_property": ["Our DFT code, r²SCAN+rVV10 single point with density of states (7 atoms, 144 k-points, 1,152-point k-mesh for the density of states): 58 s on 16 vCPUs (Intel Xeon)."]}}